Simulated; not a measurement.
{"formula": "Hf3Cu5", "space_group": "P4/mmm", "property": "orbital make-up of the electronic states", "method": {"name": "r²SCAN, with Löwdin's projections of the states", "program": "our DFT code", "known_error": "In our tests on 61 crystals, our DFT code and VASP agreed within 0.05 eV on a centre and 1 point on a share nine times in ten, but another choice of orbitals often changes a share by 10 to 60% of itself, and typically moves a centre by 0.1 eV, or by 0.3 for an early metal's d and 0.7 for a metal's p."}, "notes": ["Our DFT code projects the states on free atoms' orbitals, made orthogonal by Löwdin's method, and our own script averages over energy, so counts and shares are approximate.", "A shell's centre is the mean energy of the middle 80% of its filled states, over all its element's atoms, and its marks are the means around their 10% and 90% points. Its count includes its share of the bonds, so a formally empty shell has one too.", "Energies are from the Fermi level, and states are counted down to −12 eV, or −17 for Hf 5d. A shell may have gaps between its marks, so its centre is a mean and needn't be a level. Weight in a distant band can pull a mark far out, and the centre too.", "Densities of states are of both spins, and are converged to about 5%, except beside narrow peaks and in dips. Those at the Fermi level are averaged over about 0.1 eV, so beside a steep edge they take in its tail.", "The rest of the states lies in shells that aren't named, such as most elements' outer s, or in no orbital, as between the atoms. Most metals' empty p shells aren't projected on, so their neighbours' counts and shares take in part of that weight.", "These states are calculated without spin–orbit coupling, which would split Hf 5d."], "caution": "The crystal's structure or ground state is in some doubt; see the notes after the results.", "values": {"filled_shells": {"Hf 5d": {"electrons_per_atom": 3.3, "centre_eV": -2.51, "lower_mark_eV": -5.2, "upper_mark_eV": -0.3}, "Cu 3d": {"electrons_per_atom": 9.6, "centre_eV": -3.62, "lower_mark_eV": -4.6, "upper_mark_eV": -2.7}}, "states_at_the_fermi_level_per_eV_per_atom": 0.37, "mean_states_per_eV_per_atom_in_ranges_from_the_fermi_level": {"−1.5 to 0 eV": 0.51, "−0.3 to 0 eV": 0.51, "0 to 0.3 eV": 0.34, "0 to 1.5 eV": 0.58}, "shares_at_the_fermi_level_percent": {"Hf 5d": 69, "Cu 3d": 12, "the rest": 19}, "states_at_the_fermi_level_per_eV_per_atom_of_its_element": {"Hf 5d": 0.69, "Cu 3d": 0.072}}, "structure": {"cell": {"a": 3.235, "c": 11.702}, "sites": [["Hf", "1a", 0, 0, 0], ["Hf", "2h", 0.5, 0.5, 0.3634], ["Cu", "1b", 0, 0, 0.5], ["Cu", "2g", 0, 0, 0.232], ["Cu", "2h", 0.5, 0.5, 0.129]], "relaxed_in": "r²SCAN", "starting_structure": "a calculated one from the Alexandria database"}, "ground_state": {"method": "r²SCAN", "program": "our DFT code", "energy_above_hull_meV_per_atom": 60, "magnetic_order": "antiferromagnetic", "kind_of_order_is_decided_in_this_method": false}, "notes_on_the_results": {"notes": ["Within 1.5 eV of the Fermi level the density of states, per eV and atom and averaged over about 0.1 eV, is highest (0.89) at +1.45 eV. Within 1.5 eV of the Fermi level it is lowest (0.31) at +0.15 eV.", "The remaining notes are on the crystal's structure and ground state.", "The magnetic order is undecided, since the lowest states are too close to rank with confidence. DFT often gives a metal weak moments that the real one lacks, so this one's may not be real."]}, "run_times": {"this_property": ["Our DFT code, r²SCAN single point with density of states (16 atoms, 363 k-points, 1,200-point k-mesh for the density of states, spin-polarised): 72 s on 16 vCPUs (Intel Xeon)."]}}